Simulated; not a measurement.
{"formula": "CsNaAg2I4", "space_group": "I222", "property": "spin–orbit splittings at the band edges", "method": {"name": "r²SCAN with spin–orbit coupling", "program": "dft", "known_error": "In our tests on 11 semiconductors with no atom heavier than tellurium, r²SCAN's split-off energies were typically 5% under the measured ones (in Carrier and Wei, arXiv:cond-mat/0403409), while its gaps are usually too narrow, and its spin splittings have had only one test against measurement (Sakano et al., arXiv:1205.3005)."}, "notes": ["The bands, and so the gap, were made self-consistent with spin–orbit coupling, with no atom moved.", "Coordinates of k are in the reciprocal axes of the conventional cell.", "The remaining notes are on the crystal's structure and ground state.", "r²SCAN+rVV10 puts Cu's and Ag's filled d levels too high, so such a compound's gap is typically 1 to 2 eV too narrow, and can close."], "structure": {"cell": {"a": 7.938, "b": 8.772, "c": 9.18}, "sites": [["Cs", "2a", 0, 0, 0], ["Na", "2c", 0, 0, 0.5], ["Ag", "4j", 0, 0.5, 0.1582], ["I", "8k", 0.2407, 0.1919, 0.3175]], "relaxed_in": "r²SCAN+rVV10", "starting_structure": "a calculated one from the Alexandria database"}, "values": {"r²SCAN_gap_without_the_coupling_eV": 2.51, "r²SCAN_gap_with_the_coupling_eV": 2.46, "valence_top_at": "near k = (0, 0.02, 1)", "conduction_bottom_at": "Γ", "valence_spin_splitting_meV": 3, "valence_spin_splitting_coefficient_α_eV_Å": 0.09, "conduction_spin_splitting_meV": 0, "conduction_spin_splitting_coefficient_α_eV_Å": 0.06}, "ground_state": {"method": "r²SCAN+rVV10", "program": "dft", "energy_above_hull_meV_per_atom": 68, "magnetic_order": "none"}, "notes_on_the_results": {"notes": ["Without the coupling, neither edge is a threefold level that lies clear of the other bands, so no split-off energy is given.", "Spins at the valence edge: the band's two branches lie 2.8 meV apart. The edge lies 0.015 Å⁻¹ from the zone-boundary point k = (0, 0, 1), where time reversal makes them meet, and under 1 meV higher than the band there. Near that point they part by 2αk, with a linear coefficient α of 0.09 eV Å along [0 1 0] and next to nothing across it. The spins keep mostly to one axis, along [0 1 0]. Their component along it makes up 95% of their squared length, with each direction of k weighted by its splitting squared. Rashba's pattern makes up 0% of the spins' squared length, with the same weights.", "Spins at the conduction edge: the band's two branches lie within 1 meV of each other. Near Γ they part by 2αk, with a linear coefficient α of 0.06 eV Å along [1 0 0] and next to nothing across it. The spins point towards the point or away from it, in a radial pattern, one way where k lies along [1 0 0] and the other way where it lies across that. Their component along any one axis makes up at most 86% of their squared length, with each direction of k weighted by its splitting squared. Rashba's pattern makes up 0% of the spins' squared length, with the same weights."]}, "run_times": {"this_property": ["r²SCAN single point, 2 runs (8 atoms): 15 s (3×3×3 k-mesh) and 21 s (5×5×5 k-mesh) on 4 vCPUs (Intel Xeon).", "r²SCAN single point with band energies, 2 runs (8 atoms, 3×3×3 k-mesh): 21 s (bands at 15 k-points) and 32 s (bands at 55 k-points) on 4 vCPUs (Intel Xeon).", "r²SCAN+SOC single point with band energies (8 atoms, 3×3×3 k-mesh, with a search for the band edges over many further k-points): 54 s on 16 vCPUs (Intel Xeon).", "Together these used 20 vCPU-minutes."]}}